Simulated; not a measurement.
{"formula": "Nb12In3Ga", "space_group": "Pmmm", "property": "electric field gradients and quadrupole couplings", "method": {"name": "r²SCAN", "program": "dft", "known_error": "In our tests on 74 crystals, 83 quadrupole couplings of various elements lay typically 10% from the measured ones, and within 25% four times in five, though small ones can be far off."}, "notes": ["The gradients are for atoms at rest. Vzz is the tensor's principal value of largest size. A coupling is the size of eQVzz/h, for the isotope's tabulated quadrupole moment Q (Stone, IAEA, INDC(NDS)-0833, 2021). A site's number counts its element's sites in the structure's order.", "Spin–orbit coupling is left out, which can move the gradients at and beside In. In our tests it moved some heavy elements' by next to nothing, and Bi's in Bi₂Se₃ by over half."], "values": {"sites": {"Nb1": {"Vzz_1e21_V_per_m2": 11.0, "asymmetry": 0.03, "isotope": "93Nb", "quadrupole_coupling_size_MHz": 85.2, "highest_NQR_line_MHz": 14.2}, "Nb2": {"Vzz_1e21_V_per_m2": 10.0, "asymmetry": 0.06, "isotope": "93Nb", "quadrupole_coupling_size_MHz": 77.6, "highest_NQR_line_MHz": 12.9}, "Nb3": {"Vzz_1e21_V_per_m2": 6.77, "asymmetry": 0.02, "isotope": "93Nb", "quadrupole_coupling_size_MHz": 52.4, "highest_NQR_line_MHz": 8.73}, "Nb4": {"Vzz_1e21_V_per_m2": 13.2, "asymmetry": 0.13, "isotope": "93Nb", "quadrupole_coupling_size_MHz": 102, "highest_NQR_line_MHz": 17.0}, "Nb5": {"Vzz_1e21_V_per_m2": 8.4, "asymmetry": 0.04, "isotope": "93Nb", "quadrupole_coupling_size_MHz": 65.0, "highest_NQR_line_MHz": 10.8}, "In1": {"Vzz_1e21_V_per_m2": 2.44, "asymmetry": 0.78, "isotope": "115In", "quadrupole_coupling_size_MHz": 45.6, "highest_NQR_line_MHz": 7.21}, "In2": {"Vzz_1e21_V_per_m2": 0.29, "asymmetry": 0.12, "isotope": "115In", "quadrupole_coupling_size_MHz": 5.51, "highest_NQR_line_MHz": 0.917}, "Ga": {"Vzz_1e21_V_per_m2": -1.85, "asymmetry": 0.4, "Vzz_axis": "along c", "isotope": "69Ga", "quadrupole_coupling_size_MHz": 7.65, "highest_NQR_line_MHz": 3.92}}}, "structure": {"cell": {"a": 5.268, "b": 5.288, "c": 10.525}, "sites": [["Nb", "2i", 0.2465, 0, 0], ["Nb", "2j", 0.2637, 0, 0.5], ["Nb", "2r", 0, 0.5, 0.1277], ["Nb", "2r", 0, 0.5, 0.3793], ["Nb", "4v", 0.5, 0.2533, 0.2588], ["In", "1f", 0.5, 0.5, 0], ["In", "2q", 0, 0, 0.2506], ["Ga", "1h", 0.5, 0.5, 0.5]], "relaxed_in": "r²SCAN", "starting_structure": "a calculated one from the Alexandria database"}, "ground_state": {"method": "r²SCAN", "program": "dft", "energy_above_hull_meV_per_atom": 39, "magnetic_order": "none"}, "notes_on_the_results": {"notes": ["By Löwdin's projections, Ga's p orbital along the axis of Vzz holds 0.85 electrons, and the two across it 0.83 each on average. These counts move charge from anions to cations, so they compare only between sites with like neighbours, and to about 0.03 electron. In our tests an imbalance of under 0.2 electron followed the gradient poorly.", "At Nb1, Nb2, Nb3, Nb4, Nb5, In1 and In2, a coarser mesh of k-points may change the gradient by up to a quarter, or by 0.04 × 10²¹ V/m² where it is small."]}, "run_times": {"this_property": ["r²SCAN single point with electric field gradients, 2 runs (16 atoms): 18 s (294 k-points) and 29 s (648 k-points) on 16 vCPUs (Intel Xeon).", "r²SCAN single point (16 atoms, 294 k-points): 16 s on 16 vCPUs (AMD EPYC).", "Together these used 17 vCPU-minutes."]}}